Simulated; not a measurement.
{"formula": "K2BePo2", "space_group": "Ibam", "property": "refractive index and optical absorption", "method": {"name": "r²SCAN with spin–orbit coupling, by independent particles, with the shift that would give HSE06's gap without the coupling, and without excitons, local fields or phonons", "program": "dft", "known_error": "In our tests it missed 15 measured gaps of compounds of Tl, Pb or Bi by 0.4 eV on average, mostly too low, and eight refractive indices were 4% too high."}, "notes": ["Each transition is smeared by 0.1 eV, which limits how well an onset is placed.", "The remaining notes are on the crystal's structure and ground state.", "Nearly all the compounds of Po from which the hull is built are copies of like elements' compounds, so a missing competing phase is likelier than usual.", "Without spin–orbit coupling, the gap in r²SCAN+rVV10 of a compound of Pb, Bi or Po can be far wider than the real one, as it is in PbTe and Bi₂Te₃.", "With spin–orbit coupling a gap in r²SCAN+rVV10 is usually too narrow, so it needn't be nearer the real one than the gap without."], "caution": "Some of these results are doubtful; see the notes after them.", "values": {"refractive_index_at_long_wavelengths": 2.39, "electronic_permittivity": 5.73, "refractive_index_at_589_nm": 2.72, "refractive_index_at_589_nm_by_polarisation": {"along a": 2.63, "along b": 2.69, "along c": 2.83}, "birefringence_at_long_wavelengths": 0.159, "birefringence_at_589_nm": 0.207, "abbe_number": null, "onset_of_direct_absorption_at_1_per_μm_eV": 1.89, "onset_above_band_gap_eV": 0.07, "onset_of_direct_absorption_at_10_per_μm_eV": 2.78, "direct_absorption_at_589_nm_per_μm": 2.8, "efficiency_of_an_ideal_solar_cell_0.5_μm_thick_by_direct_absorption_percent": 24.4}, "structure": {"cell": {"a": 7.272, "b": 14.065, "c": 6.799}, "sites": [["K", "8j", 0.1806, 0.3595, 0], ["Be", "4a", 0, 0, 0.25], ["Po", "8j", 0.1828, 0.1035, 0]], "relaxed_in": "r²SCAN+rVV10", "starting_structure": "a guess, made by putting other elements into another crystal's structure, with its cell estimated from like compounds, by learned potentials and a fit to DFT's volumes"}, "ground_state": {"method": "r²SCAN+rVV10", "program": "dft", "energy_above_hull_meV_per_atom": 0, "magnetic_order": "none"}, "notes_on_the_results": {"notes": ["Every transition is moved up by 0.16 eV, which without the coupling would make the least direct gap 2.47 eV, as in HSE06. The coupling narrows r²SCAN's least direct gap by 0.65 eV, to 1.66 eV, which the shift makes 1.82 eV. The band gap is taken as 1.82 eV too, since the change in r²SCAN's would leave the one in HSE06 at 1.83 eV, above that direct gap.", "The polarisations' onsets lie close together: their spread, from where one reaches 1 per μm to where all do, is 0.01 eV.", "Up to 9 eV, the mean ε₂, smoothed by 0.1 eV, has a peak of 8.2 at 4.8 eV.", "Light of 589 nm lies above the direct gap, so the index there is the real part of a complex one, which we haven't tested and which can change fast with the wavelength. The mean index rises by 0.1746 from 656 to 486 nm, for an Abbe number of 9.9, which doesn't count, since the crystal absorbs at or near those wavelengths.", "Sunlight (AM1.5G) offers 19.1 mA/cm² above the band gap of 1.82 eV, of which a film 500 nm thick on a mirror, with no reflection at its front, absorbs 17.4. With only the radiative loss of a perfect absorber with that gap, a film's efficiency would be 24.4%.", "Without the coupling, by the same functional and shift, absorption would reach 1 per μm at 2.53 eV, which is 0.06 eV above its band gap of 2.47 eV; the spread between polarisations would be 0.09 eV; the index at 589 nm would be 2.56; a film's efficiency would be 11.8%."]}, "run_times": {"this_property": ["r²SCAN single point, 2 runs (10 atoms): 8 s (32 k-points) and 20 s (135 k-points) on 4 vCPUs.", "r²SCAN single point with band energies, 2 runs (10 atoms, 32 k-points): 15 s (bands at 31 k-points) and 24 s (bands at 61 k-points) on 4 vCPUs (AMD EPYC).", "HSE06 single point with band energies (10 atoms, 32 k-points, bands at 5 k-points): 18 s on 16 vCPUs (AMD EPYC).", "r²SCAN+SOC single point with band energies (10 atoms, 32 k-points, with a search for the band edges over many further k-points): 99 s on 16 vCPUs (AMD EPYC).", "r²SCAN+SOC single point with independent-particle optics (10 atoms, 75 k-points, 2,025-point k-mesh for the optics, 120 empty bands): 18 min on 32 vCPUs (AMD EPYC).", "r²SCAN single point with independent-particle optics (10 atoms, 75 k-points, 2,025-point k-mesh for the optics, 60 empty bands): 1.7 min on 16 vCPUs (AMD EPYC).", "r²SCAN single point with independent-particle optics (10 atoms, 48 k-points, 60 empty bands, k·p interpolation between the k-points): 7.3 min on 4 vCPUs (Intel Xeon).", "Together these used 11 vCPU-hours."]}}